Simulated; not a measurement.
{"material": "amorphous Zr₀.₇Ti₀.₃O₂ on Ge", "family": "amorphous insulators on silicon, germanium and other cubic channels", "design": {"channel": "Ge", "host": "Zr", "guest": "Ti", "share": 0.3, "nitrogen": 0}, "what": "band alignment of amorphous Zr₀.₇Ti₀.₃O₂ and Ge(001), as the mean of 10 stacks", "method": "A stack is periodic, with two abrupt interfaces on Ge(001), and has no native oxide, interlayer, hydrogen or fixed charge. The insulator has just enough extra anions to take the electrons of the faces' cut bonds. The insulator was melted and quenched between the faces by the learned potential PET-MAD, with every mass set to 25 u, under restraints that keep the channel whole, its back bonds free of anions, the anions apart and the film unpolarised. Then r²SCAN relaxed it for up to about eight steps at one k-point, with the channel's inner planes held, and lined up the two sides by the potentials at their atoms. The insulator's edges are medians over 6 cells of the glass alone, which PET-MAD quenched and r²SCAN relaxed. They are from PBE0 with 1/ε∞ of exact exchange, in one snapshot of PET-MAD's zero-point and 300 K vibrations. The channel's edges are HSE06's at r²SCAN's lattice, with the valence edge raised as spin–orbit coupling raises r²SCAN's. The code is our DFT code, but for the channel's lattice and spin–orbit shift and the glass's ε∞, which are VASP's. The optical permittivity is from r²SCAN in VASP.", "check_against_measurements": {"summary": "This method failed its check, against internal photoemission from one group on 12 channels and photoemission from seven groups on silicon. Between channels, a change in the insulator's conduction edge over the channel's valence edge was 0.68 eV off (root mean square), where 0.5 was allowed and predicting no change gives 0.70. A change of insulator was 0.69 eV off for electrons, against 0.64, and 0.87 for holes, against 0.92. Without silica, both were about twice as far off as predicting no change. Against internal photoemission, the conduction edges of insulators other than silica lay 0.5 eV too low on silicon, on average, and 0.5 eV too high on germanium. Barriers for holes were 0.7 eV too high on average, and Al₂O₃'s and HfO₂'s on silicon 0.9 to 2.3 eV too high. Nine of the alloy channels weren't compared, SiGe among them. The channel's gap, which the barrier for electrons subtracts, is unchecked, as are the density, the permittivity and the bonds.", "properties": {}}, "caveats": ["The potential feels no long-range field, and it sets where the ions near the interface end up, and so the interface's dipole. Melting eight pairs again in r²SCAN moved their mean barriers by up to 0.7 eV, and the standard errors leave that out.", "A stack has a gap if r²SCAN gives it over 0.3 eV at its one k-point. The others are averaged in, and the mean is unsound if they are the majority.", "By our own rule, a cell is partly crystallised if its cations' strongest Bragg peak is over half a perfect crystal's. Glassy ones have 0.15 to 0.4 of it, and some lie between.", "The hybrid's gaps of these glasses can miss those of real films by about 2 eV either way. Silica's is 9.9 eV against a measured 8.9 (Afanas'ev and Stesmans, 2000)."], "percent_of_stacks_with_a_gap": 100.0, "channel_gap_ev": 0.618, "values": {"electron_barrier_ev": 1.775, "hole_barrier_ev": 2.583, "insulator_gap_ev": 4.976, "density_g_cm3": 4.862, "optical_permittivity": 4.776}, "standard_errors_of_sampling": {"electron_barrier_ev": 0.093, "hole_barrier_ev": 0.095, "insulator_gap_ev": 0.126, "density_g_cm3": 0.036, "optical_permittivity": 0.047}, "standard_deviation_between_stacks_ev": 0.209, "with_the_glass_edges_from": {"r2scan": {"electron_barrier_ev": 1.108, "hole_barrier_ev": 1.876}, "hse06": {"electron_barrier_ev": 1.652, "hole_barrier_ev": 2.569}, "dielectric_dependent_pbe0_at_rest": {"electron_barrier_ev": 1.86, "hole_barrier_ev": 2.708}}, "partly_crystallised_but_counted_with_the_rest": {"stacks": "0 of 10", "cells_of_the_glass": "0 of 6"}, "definitions": "The barrier for holes is the channel's valence edge less the insulator's, and that for electrons is the insulator's conduction edge less the channel's. By our own rule, the glass's valence edge passes over one filled level for every 20 anions, which in oxides usually puts it 0.2 to 0.7 eV under the highest, and with nitrogen can put it further. Its conduction edge passes over up to as many empty levels that are spread over fewer than ten atoms.", "run_times": ["r²SCAN and HSE06 on the channel's crystal in our DFT code (8 atoms): 44 s on 16 vCPUs (Intel Xeon).", "melt, quench and vibrations of the glass with PET-MAD, 6 runs (99 atoms): 1,515 to 1,631 s each on 4 vCPUs (AMD EPYC).", "r²SCAN relaxation of the glass in our DFT code, 6 runs (99 atoms): 95 to 451 s each on 16 vCPUs (AMD EPYC, Intel Xeon).", "levels of the glass in our DFT code, once with HSE06 and twice with dielectric-dependent PBE0, 6 runs (99 atoms): 178 to 382 s each on 16 vCPUs (AMD EPYC, Intel Xeon).", "melt and quench of the insulator on the channel with PET-MAD, 10 runs (224 atoms): 711 to 2,291 s each on 16 vCPUs (AMD EPYC, Intel Xeon).", "r²SCAN relaxation of the stack in our DFT code, 10 runs (224 atoms): 190 to 788 s each on 16 vCPUs (AMD EPYC, Intel Xeon)."]}